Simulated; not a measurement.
{"formula": "CaBiCuS3", "space_group": "P2_1/m", "property": "effective masses", "method": {"name": "r²SCAN without spin–orbit coupling or phonons, as the bare bands' conductivity masses, averaged over each edge's carriers at 300 K", "program": "The DFT code and BoltzTraP2 26.3.1", "known_error": "Without spin–orbit coupling, masses in compounds of Tl, Pb, Bi, Po or At can be far off, and in our tests on two lead chalcogenides were about four times the measured ones or more."}, "notes": ["A carrier's mass is the harmonic mean over directions.", "The distance to the next band is the least at one k-point, among the states within 0.1 eV of the edge.", "Spin–orbit coupling on its heavy atoms can change the masses markedly.", "Values are capped at 50 mₑ. A heavier mass is only rough, and the interpolation's noise can make it far too light.", "Coordinates of k are in the reciprocal axes of the conventional cell.", "The remaining notes are on the crystal's structure and ground state.", "r²SCAN puts Cu's and Ag's filled d levels too high, so such a compound's gap is typically 0.6 to 1.1 eV too narrow, and can close.", "With spin–orbit coupling a gap in r²SCAN is usually too narrow, so it needn't be nearer the real one than the gap without."], "structure": {"cell": {"a": 8.256, "b": 3.881, "c": 8.512, "beta": 101.06}, "sites": [["Ca", "2e", 0.1717, 0.25, 0.2329], ["Bi", "2e", 0.6644, 0.25, 0.1734], ["Cu", "2e", 0.0818, 0.25, 0.5799], ["S", "2e", 0.099, 0.25, 0.8647], ["S", "2e", 0.5873, 0.25, 0.8367], ["S", "2e", 0.789, 0.25, 0.5041]], "relaxed_in": "r²SCAN", "starting_structure": "a calculated one from the Alexandria database"}, "values": {"electron_mass_mₑ": 0.67, "electron_masses_by_direction_mₑ": {"along b": 0.29, "at 8° from the normal to the bc plane": 1.3, "at 8° from c": 3.3}, "electron_density_of_states_mass_mₑ": 1.2, "effective_density_of_conduction_states_at_300_K_per_cm3": 3.1e+19, "conduction_bottom_at": "zone-boundary point k = (0.5, 0, −0.5)", "distance_to_the_next_conduction_band_eV": 0.3, "hole_mass_mₑ": 1.5, "hole_masses_by_direction_mₑ": {"along b": 0.49, "at 13° from c": "over 50", "at 13° from the normal to the bc plane": "over 50"}, "hole_density_of_states_mass_mₑ": 5.5, "effective_density_of_valence_states_at_300_K_per_cm3": 3.2e+20, "valence_top_at": "zone-boundary point k = (0, 0, 0.5)", "distance_to_the_next_valence_band_eV": 0.16}, "ground_state": {"method": "r²SCAN", "program": "dft", "energy_above_hull_meV_per_atom": 57, "magnetic_order": "none"}, "notes_on_the_results": {"notes": ["The valence band comes within 0.02 eV of its top at the zone-boundary point k = (0.5, 0, −0.5) too.", "Holes, whose edge lies at the zone-boundary point k = (0, 0, 0.5): 0.49 mₑ along b, 110 at 13° from c and 190 at 13° from the normal to the bc plane, with a harmonic mean of 1.47. Their band comes within 0.02 eV of that edge at the zone-boundary point k = (0.5, 0, −0.5), where the gap counts as direct. Their density-of-states mass, with all bands and valleys, is 5.46 mₑ. At the edge's own wavevector, the next band lies 0.32 eV lower. Among the states within 0.1 eV of the edge, that vertical distance falls to about 0.16 eV."]}, "run_times": {"this_property": ["r²SCAN single point with band energies (12 atoms, 36 k-points, bands at 59 k-points): 17 s on 4 vCPUs (AMD EPYC).", "r²SCAN single point with band energies, 5 runs (12 atoms, 36 k-points): from 12 s (bands at 254 k-points) to 21 s (bands at 320 k-points) on 16 vCPUs (AMD EPYC), summing to 78 s.", "BoltzTraP2, band interpolation and Boltzmann transport (12 atoms, 4 bands, 761 irreducible k-points): 37 s on 4 vCPUs (AMD EPYC).", "Together these used 24 vCPU-minutes."]}}